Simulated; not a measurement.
{"formula": "NiRh3In4", "space_group": "I4/mmm", "property": "orbital make-up of the electronic states", "method": {"name": "r²SCAN, with Löwdin's projections of the states", "program": "our DFT code", "known_error": "In our tests on 61 crystals, our DFT code and VASP agreed within 0.05 eV on a centre and 1 point on a share nine times in ten, but another choice of orbitals often changes a share by 10 to 60% of itself, and typically moves a centre by 0.1 eV, or by 0.3 for an early metal's d and 0.7 for a metal's p."}, "notes": ["Our DFT code projects the states on free atoms' orbitals, made orthogonal by Löwdin's method, and our own script averages over energy, so counts and shares are approximate.", "A shell's centre is the mean energy of the middle 80% of its filled states, over all its element's atoms, and its marks are the means around their 10% and 90% points. Its count includes its share of the bonds, so a formally empty shell has one too.", "Energies are from the Fermi level, and states are counted down to −12 eV, or −17 for In 5s and In 5p. A shell may have gaps between its marks, so its centre is a mean and needn't be a level. Weight in a distant band can pull a mark far out, and the centre too.", "Densities of states are of both spins, and are converged to about 5%, except beside narrow peaks and in dips. Those at the Fermi level are averaged over about 0.1 eV, so beside a steep edge they take in its tail.", "The rest of the states lies in shells that aren't named, such as most elements' outer s, or in no orbital, as between the atoms. Most metals' empty p shells aren't projected on, so their neighbours' counts and shares take in part of that weight.", "These states are calculated without spin–orbit coupling, which would split In 5p."], "values": {"filled_shells": {"Ni 3d": {"electrons_per_atom": 9.0, "centre_eV": -1.76, "lower_mark_eV": -3.0, "upper_mark_eV": -1.0}, "Rh 4d": {"electrons_per_atom": 8.5, "centre_eV": -2.54, "lower_mark_eV": -4.5, "upper_mark_eV": -1.2}, "In 5s": {"electrons_per_atom": 1.0, "centre_eV": -6.97, "lower_mark_eV": -9.4, "upper_mark_eV": -4.3}, "In 5p": {"electrons_per_atom": 2.1, "centre_eV": -4.21, "lower_mark_eV": -8.0, "upper_mark_eV": -1.4}}, "states_at_the_fermi_level_per_eV_per_atom": 0.53, "mean_states_per_eV_per_atom_in_ranges_from_the_fermi_level": {"−1.5 to 0 eV": 0.7, "−0.3 to 0 eV": 0.5, "0 to 0.3 eV": 0.57, "0 to 1.5 eV": 0.4}, "shares_at_the_fermi_level_percent": {"Rh 4d": 54, "In 5p": 23, "Ni 3d": 14, "In 5s": 3, "the rest": 6}, "states_at_the_fermi_level_per_eV_per_atom_of_its_element": {"Ni 3d": 0.6, "Rh 4d": 0.76, "In 5s": 0.03, "In 5p": 0.25}}, "structure": {"cell": {"a": 4.574, "c": 12.386}, "sites": [["Ni", "2a", 0, 0, 0], ["Rh", "2b", 0, 0, 0.5], ["Rh", "4e", 0, 0, 0.2488], ["In", "8g", 0, 0.5, 0.1232]], "relaxed_in": "r²SCAN", "starting_structure": "a calculated one from the Alexandria database"}, "ground_state": {"method": "r²SCAN", "program": "our DFT code", "energy_above_hull_meV_per_atom": 50, "magnetic_order": "none"}, "notes_on_the_results": {"notes": ["Within 1.5 eV of the Fermi level the density of states, per eV and atom and averaged over about 0.1 eV, is highest (2.91) at the lower end of that range. Within 1.5 eV of the Fermi level it is lowest (0.22) at the upper end of that range."]}, "run_times": {"this_property": ["Our DFT code, r²SCAN single point with density of states (8 atoms, 8×8×8 k-mesh, 15×15×15 k-mesh for the density of states): 19 s on 16 vCPUs (AMD EPYC)."]}}